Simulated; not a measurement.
{"formula": "PbTi3O7", "space_group": "P2_1/m", "property": "large polarons", "method": {"name": "r²SCAN, by Fröhlich's model and Feynman's solution of it, from the band masses, the Born charges and the vibrations at Γ", "program": "dft", "known_error": "In our tests on six simple semiconductors and halides, the electrons' coupling lay within 20% of the value that follows from measurements in five (listed by Devreese, arXiv:cond-mat/0004497) and was half of it in CuCl (whose measured phonon we took from memory), and holes, edges of d or f bands and compounds of Pb, Bi or Po weren't tested."}, "notes": ["Spin–orbit coupling is left out. Where the edge is made of the p, d or f levels of Pb, it can change a mass severalfold, and the other values change with the mass.", "Masses are in electron masses, at the polar phonons' energy from each band edge, and α is the Fröhlich coupling. The model leaves out short-range forces, which can trap a carrier whatever its α.", "Here k is in the reciprocal vectors of the cell that is given.", "The remaining notes are on the crystal's structure and ground state.", "The gap in r²SCAN is typically 20 to 30% too narrow, by our tests."], "caution": "Some of these results are doubtful; see the notes after them.", "structure": {"cell": {"a": 6.607, "b": 3.805, "c": 10.757, "beta": 98.2}, "sites": [["Pb", "2e", 0.0042, 0.25, 0.1503], ["Ti", "2e", 0.2538, 0.25, 0.6553], ["Ti", "2e", 0.5517, 0.25, 0.8986], ["Ti", "2e", 0.6942, 0.25, 0.5653], ["O", "2e", 0.2504, 0.25, 0.8237], ["O", "2e", 0.3556, 0.25, 0.4787], ["O", "2e", 0.4741, 0.25, 0.0732], ["O", "2e", 0.566, 0.25, 0.7143], ["O", "2e", 0.7443, 0.25, 0.383], ["O", "2e", 0.8324, 0.25, 0.9443], ["O", "2e", 0.9553, 0.25, 0.629]], "relaxed_in": "r²SCAN", "starting_structure": "a calculated one from the Materials Project"}, "values": {"electron_frohlich_coupling": null, "electron_polaron_binding_meV": null, "electron_polaron_mass_m_e": null, "hole_frohlich_coupling": 3.76, "hole_polaron_binding_meV": 303, "hole_polaron_mass_m_e": 8.1, "mean_longitudinal_polar_phonon_meV": 77}, "ground_state": {"method": "r²SCAN", "program": "dft", "energy_above_hull_meV_per_atom": 0, "magnetic_order": "none"}, "notes_on_the_results": {"notes": ["ε∞ is 5.94 and ε₀ is 49.7, and 1/ε∞ − 1/ε₀, as a mean over directions, is 0.148. The longitudinal polar modes that screen most lie between 43 and 109 meV.", "Electrons, at the zone-boundary point k = (0, 0, 0.5): their bands are flat in some direction, so they have no mass, and the model doesn't apply.", "Holes, at a point near k = (0.5, 0.45, −0.5): the conductivity mass is 2.4, and α uses ⟨√m⟩² = 3.4. Summed over the polar modes, α is 3.76, and with a mean phonon of 76 meV the length √(ħ/2mω) is 3.8 Å. The polaron is bound by 303 meV, and its mass is 8.1. With the band's anisotropy, the coupling is taken to add to the polaron's mass as α = 4.71 would in a round band. By direction and band, the masses run from about 1.6 to 41 or more, so one mass stands for them only roughly. So heavy a carrier, with so short a length, may really be a small polaron, which this model doesn't describe."]}, "run_times": {"this_property": ["r²SCAN DFPT Γ-point phonons, permittivity and Born charges with their ground state (22 atoms, 60 k-points, 240-point k-mesh for the field's response in a reduced basis): 28 min on 16 vCPUs (AMD EPYC).", "r²SCAN single point with band energies, 2 runs (22 atoms, 36 k-points): 12 s (bands at 105 k-points) and 12 s (bands at 197 k-points) on 16 vCPUs.", "r²SCAN single point with band energies (22 atoms, 36 k-points, bands at 1 k-point): 7 s on 4 vCPUs (AMD EPYC).", "Together these used 7.7 vCPU-hours."]}}